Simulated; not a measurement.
{"step": "iPr-amd* + H2O2* → HiPr-amd* + OOH*", "abbreviations": {"HiPr-amd": "N,N'-diisopropylacetamidine, C8H18N2", "iPr-amd": "N,N'-diisopropylacetamidinate, C8H17N2"}, "face": "Co(0001)", "about": "Part of a network of reactions for the thermal atomic layer deposition of Co on itself. The slab was cut from the crystal at rev-vdW-DF2's lattice (a = 2.478, c = 4.003 Å), and is 6.0 Å thick, with its lowest 50% of atoms held. It's a magnet in rev-vdW-DF2, with up to 1.7 μB on an atom, and the learned potentials that proposed its structures take no spin. In rev-vdW-DF2's tests of this slab with Cl, CO and an adatom, a finer k-mesh than the energies' moved an energy of adsorption by up to 0.02 eV (1.2%), a wider cell (where the site was the same) by 0.01 eV (0.7%), and more held layers by 0.02 eV (0.9%), where the percentages are of those energies' mean size. r²SCAN+rVV10 makes the clean slab a stronger magnet than rev-vdW-DF2 does (1.80 μB an atom against 1.67), and can stand apart on it: counted from CH₄ and H₂, it puts a C atom 0.67 eV higher, against at most 0.13 on the pure metals without spin.", "method": "Plane-wave PAW DFT in our DFT code. rev-vdW-DF2 made the structures and vibrations, from starts that learned potentials proposed, and r²SCAN+rVV10, optB88-vdW and RPBE are single points on those structures. optB88-vdW is close kin to rev-vdW-DF2, so their agreement shows little, and RPBE has no dispersion, so it binds large fragments too weakly. A star marks what is adsorbed. Each fragment is alone in its cell on a clean face, where a film that grows is crowded and rough. Energies are electronic, with no zero-point energy unless they say so. The slab is Co100, with its lowest 50 atoms held, in a cell of 1.33 nm² by 25 Å, with a dipole correction. Its k-mesh is 2×2 shifted for structures and 2×2 shifted for energies, which are extrapolated from a Gaussian smearing of 0.2 eV. Each energy had a search for lower electronic states. rev-vdW-DF2's also tested for a magnet, and the other methods have spin only where it found one. Wavenumbers are with the slab held still, so by the reduced mass the stretch of a bond to one of its atoms is too low, by up to about half where that atom is much the lighter. Reactants and products are each at their lowest found, and apart, from runs that aren't among those timed here. Atoms count as bonded within 1.22 times the sum of their covalent radii plus 0.1 Å, and hollows of different stacking aren't told apart.", "search": "The learned potential PET-MAD began 36 scans and 80 guesses with the bonds half made, and refined the lowest, which it also tried at 24 other places. Another learned potential climbed from 32 copies of the lowest tops. DFT tried 4 of the lowest paths, and a lower one may exist. Moves between sites and conformers are taken to be faster than the step. One calculator jumped between all these structures, which is the likely cause of any warning on its trajectory's energy.", "known_errors": ["Against 15 barriers of small molecules on Ru, Rh, Ir and NiAl, derived from measurements (three are those of functionals that match molecular beams, one of them RPBE), the mean absolute error was 0.41 eV (46% of the mean size) in rev-vdW-DF2, 0.50 (55%) in r²SCAN+rVV10, 0.35 (39%) in optB88-vdW and 0.16 (18%) in RPBE. On average rev-vdW-DF2 put the 7 from the gas 0.56 eV (77%) too low, the 5 splittings on the surface 0.29 eV (31%) too low and the 3 recombinations 0.28 eV (22%) too high. In rev-vdW-DF2, 29 differences between them of over 0.2 eV (0.87 on average) were 58% off, and 86% had the right sign. So rev-vdW-DF2 missed our pass mark (0.2 eV and 25%, with differences under 50% off and 85% right in sign). RPBE met it. Trends between faces are barely tested. No measured case had a halogen, a precursor or a large ligand, or was on Mo or a silicide.", "A random 162 steps were searched again on PET-MAD alone, about three times as hard and from another seed. In rev-vdW-DF2 its top was over 0.1 eV lower (about 14% of a typical barrier) in 24, and that much higher in 11. Only 10 of the lower ones were converged saddles that lead to the products, and those were at most 0.5 eV lower.", "As a test of the program alone, VASP made r²SCAN+rVV10 single points on the same structures for 1099 steps of smaller fragments without spin. Its barriers differed from our DFT code's by a mean 0.004 eV (0.6% of their mean size), and by at most 0.03."], "outcome": "On the lowest proposed path DFT couldn't converge this step's saddle, so the barrier is only an estimate, which may be too high or too low. The top is no stationary point: DFT relaxed it with its reacting coordinates held where PET-MAD's path was highest, and with springs on any other bond within the adsorbate that was about to part. ", "in_rev-vdW-DF2": {"apart": {"iPr-amd*": "N to 2 Co; H to 1 Co; N to 1 Co", "H2O2*": "O to 1 Co", "HiPr-amd*": "C to 1 Co; N to 2 Co; N to 1 Co"}, "at_the_top": {"bonds_to_the_slab_Å": {"C5–Co(s)": [2.0], "N6–Co(s)": [2.07, 2.31], "N17–Co(s)": [2.01, 2.02], "O28–Co(s)": [2.1]}, "own_bonds_Å": {"C1–C5": 1.52, "C5–N6": 1.41, "N6–C7": 1.51, "C7–C9": 1.54, "C7–C13": 1.52, "C5–N17": 1.44, "N17–C18": 1.51, "C18–C20": 1.53, "C18–C24": 1.52, "O28–O30": 1.5}, "bader_charge_e": -0.84, "bader_charges_e": {"C1": 0.01, "C5": 0.58, "N6": -1.01, "C7": 0.3, "C9": 0.01, "C13": -0.01, "N17": -1.01, "C18": 0.31, "C20": 0.01, "C24": -0.0, "O28": -0.64, "O30": -0.57}, "work_function_eV": {"clean": 5.22, "with_it": 4.19}, "d_band_centre_of_the_bonded_atoms_when_clean_eV": -1.39, "moment_of_the_cell_μB": {"clean": 165.6, "with_it": 164.44}, "largest_move_of_a_slab_atom_Å": 0.16, "wavenumbers_cm-1": "56 69 83 91 103 106 116 129 148 164 174 193 202 205 215 226 241 265 280 309 315 322 329 338 387 406 417 444 475 542 570 584 655 734 754 779 837 873 890 898 913 924 931 944 987 1059 1068 1089 1099 1127 1141 1161 1191 1261 1271 1277 1303 1313 1318 1332 1335 1347 1353 1366 1387 1402 1411 1414 1423 1425 1433 1440 1449 1455 2724 2762 2902 2914 2917 2920 2953 2958 2959 2978 2980 3004 3007 3014 3017 3046 3050 3134 3254"}}, "notes": ["OOH* has no energy, as it relaxed to OH* + O*.", "Whatever has over nine atoms other than H is in a wider cell than the rest. Each energy is taken against its own cell's clean slab.", "Past the top further bonds part, to give HiPr-amd* + OH* + O*, so the path doesn't end at the equation's products, and any backward rate follows only from detailed balance."], "run_times": ["a search for a fragment's poses with the learned potential PET-MAD (127 atoms): 1,775 s on 16 vCPUs (Intel Xeon).", "a search for a step's saddles with the learned potential PET-MAD (131 atoms): 8,198 s on 16 vCPUs (AMD EPYC).", "rev-vdW-DF2 search for a saddle and its ends in our DFT code, with the learned potential PET-MAD choosing the steps, 2 runs (131 atoms): 647 to 22,005 s each on 16 vCPUs (Intel Xeon).", "rev-vdW-DF2 relaxation of a slab in our DFT code (100 atoms): 225 s on 16 vCPUs (AMD EPYC).", "rev-vdW-DF2 single point on a slab in our DFT code, with a search for lower electronic states, 3 runs (100 to 131 atoms): 378 to 685 s each on 16 vCPUs (AMD EPYC, Intel Xeon).", "r²SCAN+rVV10 single point on a slab in our DFT code, with a search for lower electronic states, 2 runs (100 to 131 atoms): 836 to 2,169 s each on 16 vCPUs (Intel Xeon).", "optB88-vdW single point on a slab in our DFT code, with a search for lower electronic states, 2 runs (100 to 131 atoms): 289 to 348 s each on 16 vCPUs (AMD EPYC).", "RPBE single point on a slab in our DFT code, with a search for lower electronic states, 2 runs (100 to 131 atoms): 297 to 304 s each on 16 vCPUs (AMD EPYC).", "searches for saddles and their ends with a learned potential, and not DFT (131 atoms): 32 s on one shared H100.", "rev-vdW-DF2 force constants of an adsorbate by finite differences in our DFT code, 6 runs (131 atoms): 2,109 to 4,598 s each on 16 vCPUs (AMD EPYC, Intel Xeon)."]}